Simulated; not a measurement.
{"formula": "FeSnRuO6", "space_group": "P4_2nm", "property": "plasma frequency and Fermi velocity", "method": {"name": "r²SCAN+U (U = 2.5 eV on Fe)", "program": "The DFT code and BoltzTraP2 26.3.1", "known_error": "In our tests on 28 metals, its plasma frequencies missed the measured ones by 13% in the median and were mostly too high, most of all in the magnets Fe and FeSn, at 1.7 and 2.6 times the measured."}, "notes": ["BoltzTraP2 interpolated the bands from 256 irreducible k-points. The sums over the Fermi surface are at 300 K, without spin–orbit coupling. The plasma frequency is Drude's, unscreened. All electrons are taken to have one mean free path λ, which isn't calculated. Correlations that make electrons heavier are left out.", "These figures depend on the U, and this method can leave a real Mott insulator metallic.", "These are the figures of the magnetic order that is given, and can change much with that order.", "The remaining notes are on the crystal's structure and ground state.", "The magnetic orders were compared without spin–orbit coupling, which is strong on Ru, and can change which is lowest.", "r²SCAN+U can choose the wrong magnetic order, or give one to a crystal that really has none."], "caution": "Some of these results are doubtful; see the notes after them.", "values": {"plasma_frequency_eV": 0.24, "rms_fermi_velocity_1e5_m_per_s": 1.14, "resistivity_times_mean_free_path_1e-16_ohm_m2": null, "lowest_plasma_frequency_eV": 0.21, "highest_plasma_frequency_eV": 0.3, "resistivity_times_mean_free_path_along_best_axis_1e-16_ohm_m2": null, "resistivity_times_mean_free_path_along_worst_axis_1e-16_ohm_m2": null, "spin_polarisation_of_current_percent": 55}, "structure": {"cell": {"a": 4.638, "c": 9.278}, "sites": [["Fe", "2a", 0, 0, 0], ["Sn", "2a", 0, 0, 0.3307], ["Ru", "2a", 0, 0, 0.665], ["O", "4c", 0.1881, 0.1881, 0.8281], ["O", "4c", 0.1941, 0.1941, 0.506], ["O", "4c", 0.2028, 0.2028, 0.1628]], "relaxed_in": "r²SCAN+U (U = 2.5 eV on Fe)", "starting_structure": "a calculated one from the Alexandria database"}, "ground_state": {"method": "r²SCAN+U", "program": "dft", "energy_above_hull_meV_per_atom": 35, "magnetic_order": "ferrimagnetic"}, "notes_on_the_results": {"notes": ["The plasma frequency is 0.21 eV in the ab plane and 0.30 along c, with a root mean square of 0.24.", "The resistivity times λ is 1200 × 10⁻¹⁶ Ω m² in the ab plane and 1000 along c, with a harmonic mean of 1100. A product of over 999 isn't given as a value, since it is only rough, and the k-mesh's noise can make it far too low.", "The mean plasma frequency is 0.21 eV for the majority spin and 0.12 eV for the minority spin, which add in squares. In these sums the two spins have 0.01 and 0.01 states per eV and atom, with root-mean-square velocities of 1.62 and 0.69 × 10⁵ m/s. With one relaxation time, the current's spin polarisation is 55%, in favour of the majority spin.", "In this method it has few carriers, whose number rests on a slight overlap of the bands, so these figures are only rough.", "The remaining notes are on the crystal's structure and ground state.", "The crystal comes out as a metal with its U, which suits insulators: a U favours moments, and an order of charges or orbitals that would open a gap can be missed."]}, "run_times": {"this_property": ["r²SCAN+U single point with band energies, 5 runs (18 atoms, 432 k-points, spin-polarised): from 28 s (bands at 50 k-points) to 71 s (bands at 320 k-points) on 16 vCPUs (AMD EPYC), summing to 4.3 min.", "BoltzTraP2, band interpolation and Boltzmann transport, 3 runs (18 atoms, 3 bands): from 2 s (50 irreducible k-points) to 2 s (256 irreducible k-points) on 4 vCPUs (Intel Xeon), summing to 6 s.", "Together these used 69 vCPU-minutes."]}}